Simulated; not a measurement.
{"formula": "KAu(N3)4", "space_group": "C2/c", "property": "elastic stiffness", "method": {"name": "r²SCAN, from the stresses under strains of about 1% with the atoms relaxed, at 0 K", "program": "dft", "known_error": "In our tests of r²SCAN on semiconductors and insulators without moments, the bulk modulus was typically 6% from the measured one (167 crystals), and the shear modulus 4%, mostly too high (57)."}, "notes": ["The constants are the independent ones, in Voigt's notation, with x along a and y in the plane of a and b.", "The first three moduli are a polycrystal's, as Hill's means of Reuss's and Voigt's bounds, and they give the sound speeds and the Debye temperature. The hydrostatic bulk modulus is a single crystal's, in the limit of zero pressure. The minimum conductivity is Cahill's estimate of what vibrations alone would carry in the same solid fully disordered, at high temperature, and isn't the crystal's.", "An elastically stable crystal can still have unstable vibrations.", "The values leave out spin–orbit coupling.", "The remaining notes are on the crystal's structure and ground state.", "r²SCAN makes azides too stable beside N₂. So an azide can seem stable though the real one would release energy by giving off N₂.", "The gap in r²SCAN is typically 20 to 30% too narrow, by our tests."], "caution": "Some of these results are doubtful; see the notes after them.", "structure": {"cell": {"a": 10.767, "b": 10.444, "c": 7.651, "beta": 91.94}, "sites": [["K", "4e", 0, 0.0814, 0.25], ["Au", "4e", 0, 0.4924, 0.25], ["N", "8f", 0.0909, 0.1734, 0.9234], ["N", "8f", 0.1069, 0.2747, 0.8713], ["N", "8f", 0.1204, 0.3459, 0.3171], ["N", "8f", 0.1355, 0.3786, 0.8167], ["N", "8f", 0.1884, 0.099, 0.5455], ["N", "8f", 0.2177, 0.3775, 0.3877]], "relaxed_in": "r²SCAN", "starting_structure": "a calculated one from the Materials Project"}, "values": {"bulk_modulus_GPa": 15.2, "shear_modulus_GPa": 5.2, "young_modulus_GPa": 13.9, "poisson_ratio": 0.35, "elastically_stable": true, "elastic_constants_GPa": {"C11": 21.8, "C12": 13.7, "C13": 10.2, "C22": 36.6, "C23": 13.0, "C33": 18.8, "C44": 5.2, "C55": 8.4, "C66": 8.0, "C15": 6.9, "C25": 2.2, "C35": 0.3, "C46": 5.2}, "density_g_per_cm3": 3.12, "hydrostatic_bulk_modulus_GPa": 13.5, "bulk_modulus_bounds_GPa": [13.5, 16.8], "shear_modulus_bounds_GPa": [3.3, 7.0], "universal_anisotropy_index": 5.7, "bulk_over_shear_modulus": 2.93, "young_moduli_along_x_y_z_GPa": [9.9, 24.8, 11.5], "linear_compressibilities_along_x_y_z_per_TPa": [41.5, 3.78, 28.6], "longitudinal_sound_speed_km_per_s": 2.66, "transverse_sound_speed_km_per_s": 1.29, "mean_sound_speed_km_per_s": 1.45, "debye_temperature_K": 173, "minimum_lattice_thermal_conductivity_W_per_m_K": 0.47}, "ground_state": {"method": "r²SCAN", "program": "dft", "energy_above_hull_meV_per_atom": 572, "magnetic_order": "none"}, "notes_on_the_results": {"notes": ["The crystal is so anisotropic that its polycrystal's shear modulus, and what follows from that, is only a rough guide."]}, "run_times": {"this_property": ["r²SCAN relaxation in a fixed cell for the elastic constants, 9 runs (28 atoms, 45 k-points): from 18 s (3 steps) to 76 s (8 steps) on 16 vCPUs (Intel Xeon), summing to 6.2 min."]}}